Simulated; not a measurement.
{"formula": "GdTa3O9", "space_group": "C2/m", "property": "altermagnetism and spin splitting", "method": {"name": "r²SCAN", "program": "dft", "known_error": "Its classing of a given order agreed with a second analysis for all 137 antiferromagnets in our tests, so it is as sure as the calculated order and structure."}, "notes": ["The values leave out spin–orbit coupling.", "The remaining notes are on the crystal's structure and ground state.", "The gap in r²SCAN is typically 20 to 30% too narrow, by our tests.", "r²SCAN can choose the wrong magnetic order, or give one to a crystal that really has none."], "caution": "The crystal's structure or ground state is in some doubt; see the notes after the results.", "structure": {"cell": {"a": 12.458, "b": 7.551, "c": 6.496, "beta": 94.52}, "sites": [["Gd", "4i", 0.2324, 0, 0.5532], ["Ta", "4e", 0.25, 0.25, 0], ["Ta", "8j", 0.034, 0.2478, 0.2634], ["O", "4i", 0.0417, 0, 0.211], ["O", "4i", 0.2274, 0, 0.9182], ["O", "4i", 0.4265, 0, 0.689], ["O", "8j", 0.0901, 0.214, 0.5697], ["O", "8j", 0.0917, 0.2895, 0.953], ["O", "8j", 0.2086, 0.2129, 0.2823]], "relaxed_in": "r²SCAN", "starting_structure": "a calculated one from the Alexandria database"}, "values": {"is_altermagnet": false, "largest_spin_moment_within_a_sphere_μB": 6.89}, "ground_state": {"method": "r²SCAN", "program": "dft", "energy_above_hull_meV_per_atom": 14, "magnetic_order": "antiferromagnetic"}, "notes_on_the_results": {"notes": ["In the calculated order, spins are opposed in all of the Gd–Gd pairs at 3.87 Å. The real crystal's pattern can be another.", "It isn't an altermagnet, since an inversion takes one spin's atoms to the other's, which makes the two spins' bands the same at every k-point. None of the orders that were searched is one.", "The remaining notes are on the crystal's structure and ground state.", "The crystal lies 14 meV per atom above another structure of this formula, one from the Materials Project in space group P2_1/m."]}}